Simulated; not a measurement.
{"formula": "C3H10BaNO9P3", "space_group": "P-1", "property": "orbital make-up of the electronic states", "method": {"name": "r²SCAN+rVV10, with Löwdin's projections of the states", "program": "our DFT code", "known_error": "In our tests on 61 crystals, our DFT code and VASP agreed within 0.05 eV on a centre and 1 point on a share nine times in ten, but another choice of orbitals often changes a share by 10 to 60% of itself, and typically moves a centre by 0.1 eV, or by 0.3 for an early metal's d and 0.7 for a metal's p."}, "notes": ["Our DFT code projects the states on free atoms' orbitals, made orthogonal by Löwdin's method, and our own script averages over energy, so counts and shares are approximate.", "A shell's centre is the mean energy of the middle 80% of its filled states, over all its element's atoms, and its marks are the means around their 10% and 90% points. Its count includes its share of the bonds, so a formally empty shell has one too.", "What a shell has below the lowest energy that is counted, as in the 2s bands of N, O and F, is left out, so its count can be short.", "Energies are from the valence-band top, and states are counted down to −12 eV, or −17 for Ba 5p. A shell may have gaps between its marks, so its centre is a mean and needn't be a level. Weight in a distant band can pull a mark far out, and the centre too.", "The shares of the highest filled and the lowest empty state are means over any states that are degenerate with them. Those within 0.3 eV can differ, since a flatter band nearby can outweigh that state.", "The rest of the states lies in shells that aren't named, such as most elements' outer s, or in no orbital, as between the atoms. At the lowest empty state it is so large that the named shells are a poor description. Most metals' empty p shells aren't projected on, so their neighbours' counts and shares take in part of that weight.", "The empty d shell of Ba is projected on for the shares, and not for the counts.", "The d shell of Ba is wide enough to take in part of the neighbours' states, so its weight in the filled states can be too high.", "These states are calculated without spin–orbit coupling, which would split Ba 5p.", "The remaining notes are on the crystal's structure and ground state.", "The gap in r²SCAN+rVV10 is typically 20 to 30% too narrow, by our tests."], "values": {"filled_shells": {"Ba 5p": {"electrons_per_atom": 6.0, "centre_eV": -9.42, "lower_mark_eV": -9.6, "upper_mark_eV": -7.5}, "C 2p": {"electrons_per_atom": 3.2, "centre_eV": -4.4, "lower_mark_eV": -7.7, "upper_mark_eV": -0.8}, "P 3p": {"electrons_per_atom": 1.3, "centre_eV": -4.74, "lower_mark_eV": -8.4, "upper_mark_eV": -2.4}, "O 2p": {"electrons_per_atom": 5.0, "centre_eV": -2.27, "lower_mark_eV": -6.4, "upper_mark_eV": -0.4}, "N 2p": {"electrons_per_atom": 3.0, "centre_eV": -6.51, "lower_mark_eV": -9.8, "upper_mark_eV": -3.2}, "H 1s": {"electrons_per_atom": 0.5, "centre_eV": -5.51, "lower_mark_eV": -9.6, "upper_mark_eV": -2.7}}, "shares_within_0.3_eV_of_the_valence_band_top_percent": {"O 2p": 91, "C 2p": 5, "P 3p": 1, "H 1s": 1, "Ba 5d": 1, "the rest": 3}, "shares_within_0.3_eV_of_the_conduction_band_bottom_percent": {"C 2p": 26, "H 1s": 15, "P 3p": 11, "O 2p": 7, "Ba 5d": 3, "N 2p": 1, "the rest": 38}, "shares_of_the_highest_filled_state_percent": {"O 2p": 95, "C 2p": 2, "P 3p": 1, "the rest": 2}, "shares_of_the_lowest_empty_state_percent": {"H 1s": 22, "C 2p": 9, "O 2p": 4, "P 3p": 4, "N 2p": 1, "Ba 5d": 1, "the rest": 60}}, "structure": {"cell": {"a": 7.608, "b": 8.37, "c": 9.108, "alpha": 101.88, "beta": 96.12, "gamma": 107.34}, "sites": [["Ba", "2i", 0.1053, 0.2756, 0.4435], ["C", "2i", 0.0834, 0.7164, 0.1298], ["C", "2i", 0.3546, 0.6646, 0.0233], ["C", "2i", 0.4055, 0.8411, 0.2915], ["P", "2i", 0.0161, 0.1102, 0.8154], ["P", "2i", 0.2922, 0.6646, 0.8233], ["P", "2i", 0.3736, 0.6849, 0.4077], ["O", "2i", 0.0675, 0.0963, 0.6602], ["O", "2i", 0.1079, 0.6937, 0.8001], ["O", "2i", 0.1312, 0.0514, 0.1705], ["O", "2i", 0.186, 0.6486, 0.4557], ["O", "2i", 0.1985, 0.1665, 0.9389], ["O", "2i", 0.3059, 0.4972, 0.7307], ["O", "2i", 0.3734, 0.5089, 0.304], ["O", "2i", 0.4592, 0.8231, 0.8067], ["O", "2i", 0.4555, 0.2362, 0.4673], ["N", "2i", 0.2908, 0.787, 0.1337], ["H", "2i", 0.0221, 0.6531, 0.0107], ["H", "2i", 0.0577, 0.6237, 0.1999], ["H", "2i", 0.1741, 0.1255, 0.0351], ["H", "2i", 0.2926, 0.5354, 0.039], ["H", "2i", 0.314, 0.9011, 0.1005], ["H", "2i", 0.3741, 0.9523, 0.3545], ["H", "2i", 0.4476, 0.1152, 0.7207], ["H", "2i", 0.4979, 0.8006, 0.7043], ["H", "2i", 0.5043, 0.5044, 0.2871], ["H", "2i", 0.5066, 0.7022, 0.0529]], "relaxed_in": "r²SCAN+rVV10", "starting_structure": "a measured one from the Crystallography Open Database"}, "ground_state": {"method": "r²SCAN+rVV10", "program": "our DFT code", "energy_above_hull_meV_per_atom": 116, "magnetic_order": "none"}, "notes_on_the_results": {"notes": ["The highest energy at which Ba 5p holds most of the states is −9.37 eV, and the next band begins 0.35 eV above that."]}, "run_times": {"this_property": ["Our DFT code, r²SCAN+rVV10 single point with density of states, 2 runs (54 atoms, 48 k-points, 392-point k-mesh for the density of states): 2.7 min each on 16 vCPUs (AMD EPYC).", "Of these, the runs added for the analysis of the shells (methods run: r²SCAN+rVV10) used 44 vCPU-minutes.", "Of these, the runs added for the analysis of the band edges (methods run: r²SCAN+rVV10) used 43 vCPU-minutes.", "A calculation may also rest on runs that weren't added for it."]}}